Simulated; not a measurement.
{"title": "H* + H* → H₂(g), at two neighbouring rebonded atoms at a step's foot (Ge–H and Ge–H) on otherwise Cl-covered Si(001)-2×1 with rebonded SB steps", "sort": "recombinative desorption", "process": "epitaxy on Si from the vapour, or its doping, pretreatment or contamination", "equation": "H* + H* → H₂(g)", "surface": "Cl-covered Si(001)-2×1 with rebonded SB steps: a strip of the top layer, three dimers long, that repeats every eight surface spacings. The steps cross its dimer rows, and the lower terrace's first atoms are bonded to their edges. Each dangling bond bears Cl, except at the reacting site. The site is two neighbouring rebonded atoms at a step's foot (Ge and Ge), which each bear H. In the equation, * marks a group on the surface.", "series": [{"series": "recombinative desorption, as the face changes (reaction: H* + H* → H₂(g); crystal: Si; cover of the other sites: Cl; site's atoms: Ge and Ge)", "what_changes": "the face", "here": "(001)-2×1 with rebonded SB steps, at two neighbouring rebonded atoms at a step's foot (Ge–H and Ge–H)"}, {"series": "recombinative desorption, as the cover of the other sites changes (reaction: H* + H* → H₂(g); crystal: Si; face: (001)-2×1 with rebonded SB steps; at two neighbouring rebonded atoms at a step's foot (Ge–H and Ge–H))", "what_changes": "the cover of the other sites", "here": "Cl"}, {"series": "recombinative desorption, as the site's atoms change (reaction: H* + H* → H₂(g); crystal: Si; face: (001)-2×1 with rebonded SB steps; cover of the other sites: Cl; site: two neighbouring rebonded atoms at a step's foot)", "what_changes": "the site's atoms", "here": "at two neighbouring rebonded atoms at a step's foot (Ge–H and Ge–H)"}, {"series": "recombinative desorption, as the reaction changes (crystal: Si; face: (001)-2×1 with rebonded SB steps; cover of the other sites: Cl; site: two neighbouring rebonded atoms at a step's foot; site's atoms: Ge and Ge)", "what_changes": "the reaction", "here": "H* + H* → H₂(g), at two neighbouring rebonded atoms at a step's foot (Ge–H and Ge–H)"}], "method": {"slab": "The slab has 7 atomic layers, and was built at the bulk's r²SCAN+rVV10 lattice constants. Its lowest two layers are held, as is the underside's ending of H. The top's reconstruction and cover were chosen, and weren't tested against others. For this record DFT relaxed all but the 128 held atoms of the slab's 296 (Ge₂Si₂₀₂H₆₆Cl₂₆), in a periodic cell of 15.37 by 30.75 Å at 90° (4.73 nm²) that is 22.5 Å high.", "dft": "Plane-wave PAW DFT in our DFT code, with a cutoff of 510 eV (around which the plane waves fade out), the single k-point (0.25, 0.25), Gaussian smearing of 0.02 eV and a dipole correction. Each gas is one molecule in a box, at the same cutoff. Structures were converged on r²SCAN+rVV10's own forces, to 0.03 eV/Å unless a doubt says otherwise, by our optimiser, in which a learned potential only chooses the next point. Each energy is then a single point with a search for lower electronic states, magnetic ones included. The values in HSE06-D3(BJ), rev-vdW-DF2 and RPBE are such single points on r²SCAN+rVV10's structures, and not those methods' own minima or saddles. RPBE has no dispersion term, so can put a state that dispersion binds, as it does a large adsorbed molecule, far too high.", "search": "Paths were searched with the potential PET-MAD (PET-MAD-S 1.6, learned from r²SCAN without spin), with D3(BJ) added. From 1 choice of reacting atoms it relaxed 95 poses with the bonds half made, tried to climb from 1 of them to saddles, and drove the bonds from 10 other starts, and found 11 paths, repeats included. One of the lowest paths was then tried in DFT. Each saddle has a negative curvature in DFT, and was followed down on both sides. A lower path, or another reaction altogether, may exist.", "zero_point_terms": "They are harmonic, from the vibrations of 9 atoms at and around the reacting bonds, with all the others held. Each is for r²SCAN+rVV10's own states, and needn't suit a method whose value is between others."}, "known_errors": ["This sort of step missed our check against measurements. Against 6 measured barriers to the desorption of H₂ from Si, Ge and diamond, and of HCl and HBr from Ge, with zero-point terms added and the lowest of our mechanisms for each, r²SCAN+rVV10 was off by 0.33 eV on average (15% of their mean size), and too high in 4. On the same structures the error was 0.34 eV (15%) in HSE06-D3(BJ), 0.43 eV (19%) in rev-vdW-DF2, 0.49 eV (21%) in RPBE. Of 8 differences over 0.3 eV between those cases, r²SCAN+rVV10 had the right sign in 8, and was off by 0.63 eV (39%) on average. Most of the references rest on desorption peaks with an assumed prefactor, and are uncertain by about 15%. The largest misses, on diamond, are each for one mechanism. ", "In 94 random steps of this kind, a second search with two to four times the tries found a path more than 0.1 eV lower, or one with no barrier, in 6, where barriers averaged 1.0 eV. Six slower ones hadn't ended, and neither search can find a mechanism that wasn't among its routes.", "On our structures, mostly of non-metals, VASP's single points repeated 133 of r²SCAN+rVV10's barriers to 0.008 eV on average (1% of their mean size), and 159 reaction energies to 0.012 eV (1%). A finer k-mesh moved such values by under 0.01 eV on average (under 1%), and by 0.17 eV at most.", "Energies are electronic ones, extrapolated to no smearing, with no zero-point, thermal or entropy terms and no spin–orbit coupling. They hold for this slab and coverage, and the slab's size wasn't varied for this case."], "doubts": ["Some of these results are doubtful; see the notes after them."], "reacting_bonds": {"site_and_mechanism": "the two groups join and leave", "bonds_to_form": ["H295–H296"], "bonds_to_break": ["Ge23–H295", "Ge24–H296"]}, "outcome": "One saddle was found on the path. The path's largest rise is from the surface before the step to the products apart.", "values": [{"quantity": "barrier", "definition": "The energy of the saddle less that of the surface before the step.", "eV": {"r²SCAN+rVV10": 1.67, "HSE06-D3(BJ)": 1.68, "rev-vdW-DF2": 1.32, "RPBE": 1.37}, "agreement": "The slab's 3 methods with dispersion span 0.36 eV, or 22% of r²SCAN+rVV10's value.", "zero_point_term_to_add_eV": {"r²SCAN+rVV10": -0.08}}, {"quantity": "reverse barrier", "definition": "The energy of the saddle less that of the path's end.", "eV": {"r²SCAN+rVV10": 0.02, "HSE06-D3(BJ)": 0.03, "rev-vdW-DF2": -0.05, "RPBE": -0.01}, "agreement": "The slab's 3 methods with dispersion lie on both sides of zero, and span 0.08 eV.", "zero_point_term_to_add_eV": {"r²SCAN+rVV10": 0.01}}, {"quantity": "largest rise", "definition": "Each method's own largest rise from one state to a later one, between the reactants and the products, among the states that it calculated. In r²SCAN+rVV10 it's from the surface before the step to the products apart.", "eV": {"r²SCAN+rVV10": 1.7, "HSE06-D3(BJ)": 1.74, "rev-vdW-DF2": 1.51, "RPBE": 1.38}, "agreement": "The slab's 3 methods with dispersion span 0.23 eV, or 14% of r²SCAN+rVV10's value.", "zero_point_term_to_add_eV": {"r²SCAN+rVV10": -0.14}}, {"quantity": "reaction energy", "definition": "The energy of the products apart less that of the surface before the step. It's negative where the step releases energy. The surface after is the lowest of 3 relaxed forms.", "eV": {"r²SCAN+rVV10": 1.7, "HSE06-D3(BJ)": 1.74, "rev-vdW-DF2": 1.51, "RPBE": 1.36}, "agreement": "The slab's 3 methods with dispersion agree on the sign, and span 0.23 eV, or 14% of r²SCAN+rVV10's value. RPBE, without dispersion, has the same sign as r²SCAN+rVV10.", "zero_point_term_to_add_eV": {"r²SCAN+rVV10": -0.14}}, {"quantity": "reaction energy before anything leaves", "definition": "The energy of the path's end less that of the surface before the step.", "eV": {"r²SCAN+rVV10": 1.65, "HSE06-D3(BJ)": 1.65, "rev-vdW-DF2": 1.37, "RPBE": 1.38}, "agreement": "The slab's 3 methods with dispersion agree on the sign, and span 0.28 eV, or 17% of r²SCAN+rVV10's value. RPBE, without dispersion, has the same sign as r²SCAN+rVV10.", "zero_point_term_to_add_eV": {"r²SCAN+rVV10": -0.09}}, {"quantity": "desorption energy of what leaves", "definition": "The energy of the products apart less that of the path's end. It includes the surface's relaxation afterwards, and no barrier to it was searched for.", "eV": {"r²SCAN+rVV10": 0.06, "HSE06-D3(BJ)": 0.09, "rev-vdW-DF2": 0.14, "RPBE": -0.02}, "agreement": "The slab's 3 methods with dispersion agree on the sign, and span 0.08 eV.", "zero_point_term_to_add_eV": {"r²SCAN+rVV10": -0.05}}], "rate_constants": {"about": "log₁₀ of rates in s⁻¹ over one saddle at one site, by harmonic transition-state theory. Each takes its method's energies, and r²SCAN+rVV10's quantum vibrations of the atoms that the zero-point terms cover, with those under 50 cm⁻¹ raised to that. The spread is that of the methods with dispersion. It isn't the whole error, since tunnelling, other paths, anharmonic motion and the other atoms' entropy are left out. None is given where a barrier is too low for the theory, or from a molecule that the method binds by under 3kT. They haven't been checked against measurements, and aren't rates of growth or etching.", "tables": [{"of": "From the surface before the step over the saddle.", "rates": [{"celsius": 400, "log10_per_second": {"r²SCAN+rVV10": 2.0, "HSE06-D3(BJ)": 1.9, "rev-vdW-DF2": 4.6, "RPBE": 4.2}, "spread_in_decades": 2.7}, {"celsius": 600, "log10_per_second": {"r²SCAN+rVV10": 4.8, "HSE06-D3(BJ)": 4.7, "rev-vdW-DF2": 6.8, "RPBE": 6.5}, "spread_in_decades": 2.1}, {"celsius": 800, "log10_per_second": {"r²SCAN+rVV10": 6.6, "HSE06-D3(BJ)": 6.6, "rev-vdW-DF2": 8.3, "RPBE": 8.0}, "spread_in_decades": 1.7}, {"celsius": 1000, "log10_per_second": {"r²SCAN+rVV10": 7.9, "HSE06-D3(BJ)": 7.8, "rev-vdW-DF2": 9.2, "RPBE": 9.0}, "spread_in_decades": 1.4}]}]}, "notes": ["In rev-vdW-DF2 the atoms' moments differ much from r²SCAN+rVV10's in the path's end."], "states": {"about": "All of these are r²SCAN+rVV10's, unless a key names another method. An atom's number is its place in the cell, and a bonded neighbour is any atom within about 1.3 times the sum of the covalent radii, which at a saddle can be a mere contact. Energies count from the surface before the step, with any arriving gas far away. An imaginary wavenumber is from DFT's curvature along a direction that the optimiser's model gave, so its size is a lower limit. Stiff vibrations are the harmonic ones above 1300 cm⁻¹, of the atoms around the reacting bonds alone. Bader's charges are left out where their basins were doubtful, and on a slab with covalent bonds between like atoms, where their signs can mislead. Löwdin's are on another scale, and are too positive by the electrons that their orbitals miss, as their mean shows. Atoms' moments are Hirshfeld's. A slab's gap and edges are those of the whole thin slab at its k-points, surface states and underside included, so they aren't the material's own. Those points omit Γ, so they can overstate even the slab's gap, and serve only to compare states. Where a molecule has no bound empty level, its LUMO is a state of its box. The dipole is the whole cell's, and is positive where its positive end is on top.", "in_order": [{"state": "the surface before the step", "is": "a minimum", "energy_eV": 0.0, "lengths_Å": {"H295–H296": 3.81, "Ge23–H295": 1.53, "Ge24–H296": 1.53}, "stiff_vibrations_per_cm": [2082, 2085], "bonded_neighbours_Å": {"Ge23": "H295 1.53, Si55 2.42, Si54 2.43, Si27 2.55", "Ge24": "H296 1.53, Si55 2.42, Si56 2.43, Si28 2.55", "H295": "Ge23 1.53", "H296": "Ge24 1.53"}, "loewdin_charges_e": {"Ge23": 0.07, "Ge24": 0.07, "H295": 0.01, "H296": 0.01, "mean of all atoms": 0.04}, "gap_eV": {"r²SCAN+rVV10": 1.32, "HSE06-D3(BJ)": 1.77}, "band_edges_from_the_vacuum_eV": {"r²SCAN+rVV10": {"highest_filled": -6.16, "lowest_empty": -4.84}, "HSE06-D3(BJ)": {"highest_filled": -6.48, "lowest_empty": -4.71}}, "dipole_e_Å": -2.03}, {"state": "the path's start", "is": "a minimum", "energy_eV": 0.0, "lengths_Å": {"H295–H296": 3.8, "Ge23–H295": 1.53, "Ge24–H296": 1.53}}, {"state": "the saddle", "is": "a saddle", "energy_eV": 1.67, "lengths_Å": {"H295–H296": 0.79, "Ge23–H295": 2.32, "Ge24–H296": 2.32}, "angles_deg": {"Ge23–H295–H296": 130, "Ge24–H296–H295": 130}, "imaginary_wavenumber_per_cm": 244, "stiff_vibrations_per_cm": [3400], "bonded_neighbours_Å": {"Ge23": "Si55 2.41, Si54 2.45, Si27 2.58", "Ge24": "Si55 2.41, Si56 2.45, Si28 2.58", "H295": "H296 0.79", "H296": "H295 0.79"}, "loewdin_charges_e": {"Ge23": 0.0, "Ge24": 0.0, "H295": 0.03, "H296": 0.03, "mean of all atoms": 0.04}, "moments_muB": {"cell": 0.0, "Ge23": -0.22, "Ge24": 0.22}, "gap_eV": {"r²SCAN+rVV10": 1.06, "HSE06-D3(BJ)": 1.37}, "dipole_e_Å": -2.05}, {"state": "the path's end", "is": "a minimum", "energy_eV": 1.65, "lengths_Å": {"H295–H296": 0.75, "Ge23–H295": 2.81, "Ge24–H296": 2.81}, "stiff_vibrations_per_cm": [4225], "bonded_neighbours_Å": {"Ge23": "Si55 2.42, Si54 2.44, Si27 2.58", "Ge24": "Si55 2.42, Si56 2.44, Si28 2.58", "H295": "H296 0.75", "H296": "H295 0.75"}, "loewdin_charges_e": {"Ge23": 0.0, "Ge24": 0.0, "H295": 0.03, "H296": 0.03, "mean of all atoms": 0.04}, "moments_muB": {"cell": 0.0, "Ge23": -0.44, "Ge24": 0.44}, "gap_eV": {"r²SCAN+rVV10": 1.04, "HSE06-D3(BJ)": 1.37}, "dipole_e_Å": -2.04}, {"state": "the surface after the step", "is": "a minimum", "bonded_neighbours_Å": {"Ge23": "Si55 2.43, Si54 2.44, Si27 2.58", "Ge24": "Si55 2.43, Si56 2.44, Si28 2.58"}, "loewdin_charges_e": {"Ge23": 0.01, "Ge24": 0.01, "mean of all atoms": 0.04}, "moments_muB": {"cell": 0.0, "Ge23": 0.52, "Ge24": -0.52}, "gap_eV": {"r²SCAN+rVV10": 1.04, "HSE06-D3(BJ)": 1.38}, "band_edges_from_the_vacuum_eV": {"r²SCAN+rVV10": {"highest_filled": -6.01, "lowest_empty": -4.96}, "HSE06-D3(BJ)": {"highest_filled": -6.24, "lowest_empty": -4.86}}, "dipole_e_Å": -2.05}, {"state": "the leaving gas", "is": "a molecule of H₂", "lengths_Å": {"H295–H296": 0.74}, "stiff_vibrations_per_cm": [4431], "bonded_neighbours_Å": {"H295": "H296 0.74", "H296": "H295 0.74"}, "loewdin_charges_e": {"H295": 0.04, "H296": 0.04, "mean of all atoms": 0.04}, "homo_lumo_gap_eV": {"r²SCAN+rVV10": 10.91, "HSE06-D3(BJ)": 11.49}}]}, "structures": {"about": "Positions in Å of the reacting groups and the atoms that hold them, with the vacuum along +z. The slab is periodic in its plane, so two bonded atoms may be printed a cell apart. The minima and saddles are r²SCAN+rVV10's.", "the path's start": "Ge23 7.70 10.61 13.79; Ge24 11.52 10.61 13.79; Si27 7.74 13.15 13.59; Si28 11.48 13.15 13.59; Si54 5.74 9.87 12.54; Si55 9.61 9.84 12.52; Si56 13.47 9.87 12.54; H295 7.71 10.10 15.23; H296 11.51 10.10 15.23", "the saddle": "Ge23 7.73 10.61 13.78; Ge24 11.49 10.61 13.78; Si27 7.74 13.19 13.58; Si28 11.48 13.19 13.58; Si54 5.75 9.85 12.55; Si55 9.61 9.81 12.49; Si56 13.47 9.85 12.55; H295 9.21 10.28 15.54; H296 10.00 10.28 15.54", "the path's end": "Ge23 7.69 10.62 13.77; Ge24 11.53 10.62 13.78; Si27 7.73 13.19 13.59; Si28 11.48 13.19 13.59; Si54 5.73 9.86 12.53; Si55 9.61 9.81 12.54; Si56 13.48 9.86 12.53; H295 9.22 10.19 16.08; H296 9.97 10.19 16.08"}, "notes_on_the_results": {"doubts": ["A further relaxation, which began with an unpaired electron on each lone dangling bond, lowered the surface after the step by 0.10 eV in r²SCAN+rVV10, and the values use that form. The way to it wasn't calculated, and any other state with two such bonds may be too high by about as much."]}, "run_times": ["relaxations with the learned potential PET-MAD and D3(BJ) (296 atoms): 67 s on 8 vCPUs (AMD EPYC).", "search for the step's paths with the learned potential PET-MAD and D3(BJ) (296 atoms): 1,295 s on 16 vCPUs (AMD EPYC).", "r²SCAN+rVV10 relaxation in our DFT code, with the learned potential PET-MAD choosing the steps, 4 runs (294 to 296 atoms): 142 to 371 s each on 16 vCPUs (AMD EPYC, Intel Xeon).", "a run of our DFT code that needed more memory, 5 runs (294 to 296 atoms): 193 to 317 s each on 16 vCPUs (AMD EPYC).", "r²SCAN+rVV10 single point in our DFT code, with a search for lower electronic states, 10 runs (294 to 296 atoms): 280 to 989 s each on 32 vCPUs (AMD EPYC, Intel Xeon).", "r²SCAN+rVV10 search for saddles and their ends in our DFT code, with the learned potential PET-MAD choosing the steps (296 atoms): 2,727 s on 32 vCPUs (Intel Xeon).", "r²SCAN+rVV10 relaxation in our DFT code, with the learned potential PET-MAD choosing the steps, 3 runs (294 atoms): 459 to 1,835 s each on 32 vCPUs (AMD EPYC, Intel Xeon).", "r²SCAN+rVV10 relaxation of a molecule in our DFT code, with the learned potential PET-MAD choosing the steps (2 atoms): 27 s on 8 vCPUs (AMD EPYC).", "r²SCAN+rVV10 single point of a molecule in our DFT code, with a search for lower electronic states (2 atoms): 28 s on 8 vCPUs (AMD EPYC).", "rev-vdW-DF2 single point of a molecule in our DFT code, with a search for lower electronic states (2 atoms): 14 s on 8 vCPUs (Intel Xeon).", "RPBE single point of a molecule in our DFT code, with a search for lower electronic states (2 atoms): 9 s on 8 vCPUs (Intel Xeon).", "HSE06-D3(BJ) single point of a molecule in our DFT code, with a search for lower electronic states (2 atoms): 11 s on 8 vCPUs (Intel Xeon).", "rev-vdW-DF2 single point in our DFT code, with a search for lower electronic states (296 atoms): 156 s on 32 vCPUs (AMD EPYC).", "RPBE single point in our DFT code, with a search for lower electronic states (296 atoms): 270 s on 16 vCPUs (AMD EPYC).", "HSE06-D3(BJ) single point in our DFT code, with a search for lower electronic states (296 atoms): 44 s on one H200.", "rev-vdW-DF2 single points on 3 structures in our DFT code, with a search for lower electronic states (296 atoms): 1,294 s on 32 vCPUs (AMD EPYC).", "RPBE single points on 3 structures in our DFT code, with a search for lower electronic states (296 atoms): 3,229 s on 32 vCPUs (Intel Xeon).", "HSE06-D3(BJ) single points on 3 structures in our DFT code, with a search for lower electronic states (296 atoms): 4,953 s on 32 vCPUs (Intel Xeon).", "r²SCAN+rVV10 force constants by finite differences in our DFT code, 3 runs (294 to 296 atoms): 6,300 to 7,455 s each on 32 vCPUs (AMD EPYC, Intel Xeon).", "r²SCAN+rVV10 force constants by finite differences in our DFT code (2 atoms): 29 s on 8 vCPUs (Intel Xeon).", "r²SCAN+rVV10 force constants by finite differences in our DFT code (296 atoms): 5,048 s on 16 vCPUs (Intel Xeon)."]}